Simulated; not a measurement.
{"formula": "TaV4Mn5", "space_group": "P4/mmm", "property": "plasma frequency and Fermi velocity", "method": {"name": "r²SCAN", "program": "The DFT code and BoltzTraP2 26.3.1", "known_error": "In our tests on 28 metals, its plasma frequencies missed the measured ones by 13% in the median and were mostly too high, most of all in the magnets Fe and FeSn, at 1.7 and 2.6 times the measured."}, "notes": ["BoltzTraP2 interpolated the bands from 1334 irreducible k-points. The sums over the Fermi surface are at 300 K, without spin–orbit coupling. The plasma frequency is Drude's, unscreened. All electrons are taken to have one mean free path λ, which isn't calculated. Correlations that make electrons heavier are left out.", "These are the figures of the magnetic order that is given, and can change much with that order.", "The remaining notes are on the crystal's structure and ground state.", "r²SCAN can give a metal moments that are too large, or that the real one lacks, and can choose the wrong order.", "r²SCAN's large moments on V made several metals' volumes over 5% too large in our tests."], "values": {"plasma_frequency_eV": 2.44, "rms_fermi_velocity_1e5_m_per_s": 2.39, "resistivity_times_mean_free_path_1e-16_ohm_m2": 23.7, "lowest_plasma_frequency_eV": 1.12, "highest_plasma_frequency_eV": 2.89, "resistivity_times_mean_free_path_along_best_axis_1e-16_ohm_m2": 17.5, "resistivity_times_mean_free_path_along_worst_axis_1e-16_ohm_m2": 83.4}, "structure": {"cell": {"a": 2.958, "c": 15.585}, "sites": [["Ta", "1a", 0, 0, 0], ["V", "2g", 0, 0, 0.2102], ["V", "2g", 0, 0, 0.4036], ["Mn", "1d", 0.5, 0.5, 0.5], ["Mn", "2h", 0.5, 0.5, 0.1177], ["Mn", "2h", 0.5, 0.5, 0.3081]], "relaxed_in": "r²SCAN", "starting_structure": "a calculated one from the Alexandria database"}, "ground_state": {"method": "r²SCAN", "program": "dft", "energy_above_hull_meV_per_atom": 25, "magnetic_order": "antiferromagnetic"}, "notes_on_the_results": {"notes": ["The plasma frequency is 2.89 eV in the ab plane and 1.12 along c, with a root mean square of 2.44. On their own k-mesh, these sums have 0.54 states per eV and atom at the Fermi level.", "The resistivity times λ is 17.5 × 10⁻¹⁶ Ω m² in the ab plane and 83.4 along c, with a harmonic mean of 23.7."]}, "run_times": {"this_property": ["r²SCAN single point with band energies, 14 runs (20 atoms, 338 k-points, spin-polarised): from 44 s (bands at 42 k-points) to 2.1 min (bands at 320 k-points) on 16 vCPUs (AMD EPYC), summing to 21 min.", "BoltzTraP2, band interpolation and Boltzmann transport, 5 runs (20 atoms): from 5 s (36 bands, 42 irreducible k-points) to 26 s (38 bands, 1,334 irreducible k-points) on 4 vCPUs (AMD EPYC), summing to 57 s.", "Together these used 5.8 vCPU-hours."]}}